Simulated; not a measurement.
{"formula": "AgTeSeO6", "space_group": "C2/c", "property": "magnetic ground state among collinear orders", "method": {"name": "r²SCAN", "program": "dft", "known_error": "On oxides and halides that come out as metals without a U in our tests, it told rightly whether a magnet has a net moment or is an antiferromagnet in 25 of 44, and gave moments to 32 of 38 that have no magnetic order. Its competing phases and elements may have used any of our builds. Put on one zero, their energies agreed within 0.13 meV per atom in nine of ten, but about one magnetic run in fifty ended in another state."}, "notes": ["The moments are spins alone, and a site's is that within a sphere whose radius is about 0.4 of its atom's shortest bond.", "A label such as O2 counts that element's sites, in the structure's order.", "The values leave out spin–orbit coupling.", "Without a U, r²SCAN can turn an insulating oxide or halide with moments into a metal.", "r²SCAN can give a metal moments that are too large, or that the real one lacks, and can choose the wrong order."], "caution": "Some of these results are doubtful; see the notes after them.", "values": {"magnetic_order": "antiferromagnetic", "kind_of_order_is_decided_in_this_method": true, "net_moment_μB_per_formula_unit": 0.0, "site_moments_μB": {"Ag": [0.02, -0.02], "Se": [0.07, -0.07], "O2": [0.07, -0.07], "O3": [0.1, -0.1], "O1": [0.03, -0.03]}, "list_of_orders": [{"order": "the ground state's order (spins opposed in none of the O–O pairs at 2.82 Å and all at 3.24 Å)", "energy_meV_per_magnetic_atom": -1.4}, {"order": "spins opposed in 1/3 of the O–O pairs at 2.82 Å and half at 3.24 Å", "energy_meV_per_magnetic_atom": -1.4}, {"order": "spins opposed in 1/3 of the O–O pairs at 2.82 Å and 1/3 at 3.24 Å", "energy_meV_per_magnetic_atom": -1.2}, {"order": "spins opposed in none of the O–O pairs at 2.82 Å and half at 3.24 Å", "energy_meV_per_magnetic_atom": -0.6}, {"order": "parallel spins", "energy_meV_per_magnetic_atom": 0}]}, "structure": {"cell": {"a": 5.296, "b": 8.846, "c": 10.31, "beta": 95.97}, "sites": [["Ag", "4a", 0, 0, 0], ["Te", "4e", 0, 0.334, 0.25], ["Se", "4e", 0, 0.6648, 0.25], ["O", "8f", 0.1025, 0.4898, 0.6483], ["O", "8f", 0.1677, 0.1894, 0.1446], ["O", "8f", 0.1846, 0.1773, 0.64]], "relaxed_in": "r²SCAN", "starting_structure": "a calculated one from the Alexandria database"}, "ground_state": {"method": "r²SCAN", "program": "dft", "energy_above_hull_meV_per_atom": 164}, "notes_on_the_results": {"notes": ["By their coarse meshes of k-points, the list's energies can be several meV off.", "The crystal's relaxation began in space group P-31c with 18 atoms in the primitive cell, and didn't keep that symmetry.", "Spins are parallel out to 3.15 Å, and opposed in all of the O2–O3 pairs at 3.25 Å and in all of the O3–O3 pairs at 3.30 Å. Each spin is spread over several atoms or lies between them. The spin density's absolute value adds up to 0.66 μB per formula unit, and the moments within atomic spheres, without their signs, to 0.51. The state that counts as parallel spins has a net moment of 0.56 μB per formula unit.", "This is the lowest state found from ten collinear starts. The list's distances and energies, per magnetic atom, are from rougher runs with fewer k-points, on the structure relaxed from parallel spins. With the two compared states relaxed and with the full k-points, this state lies 4.3 meV per magnetic atom below parallel spins. The list leaves out the starts that lost their opposed spins, or that were compared only on other k-points. The atoms that count as magnetic here are all of the Se and 2/3 of the O.", "The ground state's Fermi level lies about 0.4 eV below a gap of about 1.8 eV, with 4 holes between them for every 36 atoms."]}}